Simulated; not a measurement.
{"formula": "Nb2Co2Zn", "space_group": "P4/mbm", "property": "plasma frequency and Fermi velocity", "method": {"name": "r²SCAN", "program": "The DFT code and BoltzTraP2 26.3.1", "known_error": "In our tests on 28 metals, its plasma frequencies missed the measured ones by 13% in the median and were mostly too high, most of all in the magnets Fe and FeSn, at 1.7 and 2.6 times the measured."}, "notes": ["BoltzTraP2 interpolated the bands from 1639 irreducible k-points. The sums over the Fermi surface are at 300 K, without spin–orbit coupling. The plasma frequency is Drude's, unscreened. All electrons are taken to have one mean free path λ, which isn't calculated. Correlations that make electrons heavier are left out.", "These are the figures of the magnetic order that is given, and can change much with that order.", "The remaining notes are on the crystal's structure and ground state.", "r²SCAN puts the magnetic metals Cr, Fe and Co too low in energy beside many of their compounds, so one that has been made can seem unstable, most of all where that element is among its competing phases.", "r²SCAN can give a metal moments that are too large, or that the real one lacks, and can choose the wrong order."], "values": {"plasma_frequency_eV": 2.73, "rms_fermi_velocity_1e5_m_per_s": 3.19, "resistivity_times_mean_free_path_1e-16_ohm_m2": 22.3, "lowest_plasma_frequency_eV": 2.59, "highest_plasma_frequency_eV": 2.99, "resistivity_times_mean_free_path_along_best_axis_1e-16_ohm_m2": 19.1, "resistivity_times_mean_free_path_along_worst_axis_1e-16_ohm_m2": 24.3}, "structure": {"cell": {"a": 6.896, "c": 3.006}, "sites": [["Nb", "4g", 0.1713, 0.6713, 0], ["Co", "4h", 0.3714, 0.8714, 0.5], ["Zn", "2b", 0, 0, 0.5]], "relaxed_in": "r²SCAN", "starting_structure": "a calculated one from the Alexandria database"}, "ground_state": {"method": "r²SCAN", "program": "dft", "energy_above_hull_meV_per_atom": 86, "magnetic_order": "antiferromagnetic"}, "notes_on_the_results": {"notes": ["The plasma frequency is 2.59 eV in the ab plane and 2.99 along c, with a root mean square of 2.73. On their own k-mesh, these sums have 0.40 states per eV and atom at the Fermi level.", "The resistivity times λ is 24.3 × 10⁻¹⁶ Ω m² in the ab plane and 19.1 along c, with a harmonic mean of 22.3."]}, "run_times": {"this_property": ["r²SCAN single point with band energies, 9 runs (10 atoms, 600 k-points, spin-polarised): from 18 s (bands at 99 k-points) to 45 s (bands at 584 k-points) on 16 vCPUs (AMD EPYC), summing to 4.7 min.", "BoltzTraP2, band interpolation and Boltzmann transport, 4 runs (10 atoms, 12 bands): from 6 s (584 irreducible k-points) to 32 s (1,639 irreducible k-points) on 4 vCPUs (AMD EPYC), summing to 52 s.", "Together these used 78 vCPU-minutes."]}}